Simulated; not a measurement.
{"formula": "Bi2Ge3S6", "space_group": "R3m", "property": "Seebeck coefficient against doping and temperature", "of": {"carriers": "holes"}, "method": {"name": "Boltzmann equation at a constant relaxation time, on HSE06's bands with spin–orbit coupling, as our own script fitted them to its levels and r²SCAN's", "program": "The DFT code and BoltzTraP2 26.3.1", "known_error": "In our tests on five undoped semimetals at 300 K, it had the wrong sign in two, and missed the measured coefficients by 8 to 79 μV/K, while it gave another, Fe₂VAl, a false gap of about 1 eV. In later tests with the DFT code on ScAs and WSi₂, whose bands overlap by over 1 eV, it had the right signs, and missed their small coefficients by up to 7 μV/K. Our only test on a doped crystal whose bands overlap by over 0.1 eV in r²SCAN was Cu₃SbSe₄, which is really a semiconductor, and there it missed measured coefficients by up to 370 μV/K. Our checks add no k-points between the lines that a note describes, so a value can occasionally be off by several times what they show, above all where many bands cross near an edge, as in a supercell."}, "notes": ["Each mass is that of one parabolic band with as many holes and the same conductivity or Seebeck coefficient. Those are of the holes alone, and count the undoped crystal's own among them.", "The values without an axis are for grains of all orientations side by side.", "While one sign of carrier conducts, the coefficient depends on how the relaxation time changes with energy, and not on its length. The second set of values has scattering in proportion to the density of states, which in doped crystals missed measurements by more, nearly always falling short, and sometimes had the wrong sign. Among undoped semimetals it had the measured sign in CoSi, NbP, NbAs, TaAs and ScAs, but on r²SCAN's bands not in Fe₂VAl.", "Doping only moves the Fermi level in the static crystal's bands, which is crude at 10²¹ per cm³. Phonon drag and polarons are left out, and whether the crystal can be so doped or so heated isn't calculated."], "caution": "Some of these results are doubtful; see the notes after them.", "structure": {"cell": {"a": 3.808, "c": 60.313}, "sites": [["Bi", "3a", 0, 0, 0], ["Bi", "3a", 0, 0, 0.2684], ["Ge", "3a", 0, 0, 0.4532], ["Ge", "3a", 0, 0, 0.5383], ["Ge", "3a", 0, 0, 0.7295], ["S", "3a", 0, 0, 0.0829], ["S", "3a", 0, 0, 0.1856], ["S", "3a", 0, 0, 0.3602], ["S", "3a", 0, 0, 0.6346], ["S", "3a", 0, 0, 0.806], ["S", "3a", 0, 0, 0.9087]], "relaxed_in": "r²SCAN+rVV10", "starting_structure": "a calculated one from the Alexandria database"}, "values": {"net_doping_per_cm3": [1e+18, 1e+19, 1e+20, 1e+21], "seebeck_coefficient_microvolt_per_K": {"300 K": [-15, -15, -16, -11], "600 K": [-19, -19, -20, -14], "900 K": [-20, -20, -20, -13]}, "seebeck_coefficient_with_scattering_by_density_of_states_microvolt_per_K": {"300 K": [-8, -8, -8, 31], "600 K": [3, 3, 4, 30], "900 K": [14, 14, 15, 22]}, "seebeck_coefficient_by_axis_microvolt_per_K": {"a": {"300 K": [-16, -16, -17, -13], "600 K": [-21, -21, -23, -21], "900 K": [-24, -24, -25, -21]}, "c": {"300 K": [5, 5, 5, 11], "600 K": [16, 16, 17, 38], "900 K": [34, 34, 35, 53]}}, "conductivity_over_relaxation_time_1e18_per_ohm_m_s": {"300 K": [40, 40, 39, 29], "600 K": [39, 39, 38, 31], "900 K": [38, 37, 37, 32]}, "conductivity_over_relaxation_time_by_axis_1e18_per_ohm_m_s": {"a": {"300 K": [56, 56, 54, 40], "600 K": [54, 54, 53, 41], "900 K": [52, 52, 51, 42]}, "c": {"300 K": [7.9, 7.9, 8.0, 8.6], "600 K": [7.9, 7.9, 8.0, 9.8], "900 K": [8.2, 8.2, 8.4, 11]}}, "undoped_seebeck_coefficient_microvolt_per_K": {"300 K": -15, "600 K": -19, "900 K": -19}, "undoped_seebeck_coefficient_with_scattering_by_density_of_states_microvolt_per_K": {"300 K": -8, "600 K": 3, "900 K": 14}, "undoped_seebeck_coefficient_by_axis_microvolt_per_K": {"a": {"300 K": -16, "600 K": -21, "900 K": -24}, "c": {"300 K": 5, "600 K": 16, "900 K": 34}}, "undoped_conductivity_over_relaxation_time_1e18_per_ohm_m_s": {"300 K": 40, "600 K": 39, "900 K": 38}, "undoped_conductivity_over_relaxation_time_by_axis_1e18_per_ohm_m_s": {"a": {"300 K": 56, "600 K": 54, "900 K": 52}, "c": {"300 K": 7.9, "600 K": 7.9, "900 K": 8.2}}, "undoped_carriers_of_each_sign_per_cm3": {"300 K": 6.2e+20, "600 K": 6.3e+20, "900 K": 6.8e+20}, "fermi_level_below_the_valence_band_top_eV": {"300 K": [0.23, 0.23, 0.24, 0.37], "600 K": [0.23, 0.24, 0.25, 0.38], "900 K": [0.24, 0.24, 0.25, 0.4]}, "conductivity_mass_in_electron_masses": {"300 K": [0.83, 0.84, 0.88, 1.3], "600 K": [0.89, 0.89, 0.92, 1.3], "900 K": [0.97, 0.98, 1.0, 1.3]}, "seebeck_mass_in_electron_masses": {"300 K": [0.17, 0.17, 0.16, 0.44], "600 K": [0.37, 0.37, 0.36, 0.35], "900 K": [0.44, 0.44, 0.43, 0.39]}, "overlap_of_these_bands_eV": 0.42}, "ground_state": {"method": "r²SCAN+rVV10", "program": "dft", "energy_above_hull_meV_per_atom": 130, "magnetic_order": "none"}, "notes_on_the_results": {"notes": ["The bands are r²SCAN's, corrected by a fit to HSE06's own levels at 35 k-points. Near the edges the fit misses a point that is left out of it by about 4 meV, on average.", "The bands have an overlap of 0.42 eV, against an overlap of 0.39 eV in r²SCAN with spin–orbit coupling. A narrow gap or an overlap can change much with the method, and these results with it.", "The sums count the calculated bands' states within 1.2 eV of the band edges, with BoltzTraP2's limit on the Fermi function's argument (fd._FD_XMAX) set to 60. For the second set, our script finds the mean squared velocity at each energy in bins of 0.005 meV, on up to eight randomly shifted k-meshes.", "BoltzTraP2 interpolated the bands from 2,786 k-points that symmetry leaves distinct, and misses further points near the edges by about 1 meV. The crystal's lattice planes lie up to 20.1 Å apart, so each k-point near a band edge was put on a line of 16 across the zone, at right angles to those planes. As a check, the sums were repeated with lines of half as many, and with a Fourier series that is smoother from one line to the next, and on a coarser mesh of the interpolated bands, each time with other random shifts. That changes the given tables of Seebeck coefficients and conductivities by 1% or less, with a coefficient's size taken as at least 86 μV/K and at most 500.", "If the real crystal has a gap, even HSE06 may leave it too narrow or closed, since the structure was relaxed without one, which can move the bonds that set it.", "The undoped crystal's own electrons and holes change the coefficient by 10 μV/K or more up to 10²¹ per cm³ at 300 K, up to 10²¹ at 600 K and up to 10²¹ at 900 K, and the second set's often at heavier doping and lower temperature too. Those values, of which some even have their sign reversed, hang on the overlap, and on giving electrons and holes the same relaxation time.", "The undoped values hang on the overlap, and the coefficient above all on the assumption that electrons and holes have the same relaxation time. At 600 and 900 K the two sets disagree even in its sign, so the bands alone don't settle it.", "No doping that was calculated gives the coefficient the carriers' own sign, so they have no power factor.", "The remaining notes are on the crystal's structure and ground state.", "Another structure of this formula, one built by analogy with a form of Pb₃Bi₂S₆, in space group C2/m, lies 41 meV per atom below the crystal.", "Spin–orbit coupling takes the ground state's density of states at the Fermi level from 0.16 to 0.21 per eV per atom."]}, "run_times": {"this_property": ["r²SCAN single point (11 atoms, 49 k-points): 8 s on 4 vCPUs (AMD EPYC 7R32).", "r²SCAN single point (11 atoms, 338 k-points): 31 s on 4 vCPUs (Intel Xeon Platinum 8488C).", "r²SCAN single point with band energies, 3 runs (11 atoms, 200 k-points): from 16 s (bands at 30 k-points) to 1.7 min (bands at 306 k-points) on 4 vCPUs (Intel Xeon), summing to 2.9 min.", "r²SCAN single point with band energies (11 atoms, 200 k-points, bands at 11 k-points): 3 s on one H100 GPU.", "r²SCAN+SOC single point with band energies, 9 runs (11 atoms, 256 k-points): from 17 s (bands at 5 k-points) to 1.7 min (bands at 128 k-points) on 16 vCPUs, summing to 7.6 min.", "Gaussian-process model of a hybrid's correction to the bands, 3 runs: 1 to 3 s each on 4 vCPUs (AMD EPYC), summing to 6 s.", "HSE06+SOC single point with band energies, 2 runs (11 atoms, 25 k-points, light settings): 6.5 min (bands at 18 k-points) and 8.0 min (bands at 12 k-points) on 16 vCPUs.", "r²SCAN+SOC single point with band energies, 18 runs (11 atoms, 256 k-points): from 62 s (bands at 128 k-points) to 3.4 min (bands at 127 k-points) on 16 vCPUs (Intel Xeon), summing to 38 min.", "BoltzTraP2, band interpolation and Boltzmann transport, 4 runs (11 atoms, 12 bands): from 64 s (1,402 irreducible k-points) to 3.1 min (2,786 irreducible k-points) on 4 vCPUs (AMD EPYC), summing to 8.9 min.", "Together these used 17 vCPU-hours and 3 s of an H100."]}}